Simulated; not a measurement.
{"formula": "C26H24Cl2CoN8O10S2", "space_group": "P-1", "property": "relaxed structure and formation energy", "method": {"name": "r²SCAN+rVV10", "program": "dft", "known_error": "On molecular and organic crystals with hydrogen in our tests, none with a Hubbard U, it put 14 formation energies 0.1 eV per atom below their measured enthalpies, and made volumes 5% too small, on average. Its competing phases and elements may have used any of our builds. Put on one zero, their energies agreed within 0.13 meV per atom in nine of ten, but about one magnetic run in fifty ended in another state."}, "notes": ["The hull is built from a list of measured and predicted phases of these elements, in the same method. Most of those were relaxed by a learned potential and then loosely by DFT, which in a few left the potential's cell as it was.", "In our tests the cohesive energies of 22 transition metals missed by 0.4 eV per atom on average, and a compound carries its elements' errors in proportion.", "The formation energy leaves out zero-point energy, which matters with so much hydrogen.", "The cohesive energy is relative to free atoms, and not to free molecules.", "An organic compound can lie far above the hull and still keep, since its bonds change only over high barriers.", "The groups are judged by their atoms' distances, and leave out bonds to metals.", "A label such as C1 counts that element's sites, in the structure's order.", "Our list of phases has no other structure of this formula, so none was compared.", "Without a U, the gap in r²SCAN+rVV10 of a compound with moments on an open d shell can be several times too narrow.", "r²SCAN+rVV10 can choose the wrong magnetic order, or give one to a crystal that really has none."], "caution": "Some of these results are doubtful; see the notes after them.", "values": {"formation_energy_eV_per_atom": -0.081, "energy_above_hull_meV_per_atom": 493, "cohesive_energy_eV_per_atom": 4.7, "band_gap_eV": 1.65, "gap_is_direct": true, "least_direct_gap_eV": 1.65, "density_g_per_cm3": 1.78, "volume_Å3_per_atom": 10.24, "magnetic_order": "ferromagnetic", "kind_of_order_is_decided_in_this_method": false, "net_moment_μB_per_formula_unit": 3.0, "covalent_groups_of_non_metals_per_formula_unit": {"C12H8N4S": 2, "CH4O": 2, "ClO4": 2}, "dimensions_of_bonding": 0, "is_polar": false, "nearest_neighbours_Å": {"O–H": 0.98, "C–H": 1.08, "C–N": 1.31, "O–Cl": 1.44, "C–S": 1.71, "Co–O": 2.09}, "neighbours": {"Co": "2 O at 2.09 Å and 4 N (2 at 2.10 and 2 at 2.12 Å) [CoO₂N₄ octahedron, angles 78 to 102°]", "C1, C5, C6, C11, C12 and C13": "1 H at 1.08 Å and 2 C at 1.39 Å (C–C–C 118 to 119°)", "C2 and C9": "1 N at 1.34 to 1.35 Å and 2 C at 1.39 to 1.46 Å", "C3 and C7": "1 N at 1.31 to 1.32 Å, 1 C at 1.45 to 1.46 Å (N–C–C 120 to 126°) and 1 S at 1.71 to 1.74 Å", "C4 and C8": "1 H at 1.08 to 1.09 Å, 1 N at 1.33 to 1.34 Å and 1 C at 1.39 Å (N–C–C 122 to 123°)", "C10": "3 H at 1.09 Å and 1 O at 1.43 Å", "O1": "1 H at 0.98 Å, 1 C at 1.43 Å and 1 Co at 2.09 Å (C–O–Co 121°)", "O2, O3, O4 and O5": "1 Cl at 1.44 to 1.47 Å", "N1": "1 C at 1.31 Å and 1 N at 1.35 Å (C–N–N 112°)", "N2": "1 C at 1.32 Å, 1 N at 1.35 Å (C–N–N 114°) and 1 Co at 2.10 Å", "N3": "2 C at 1.33 and 1.34 Å (117° apart)", "N4": "2 C at 1.34 and 1.35 Å (118° apart) and 1 Co at 2.12 Å", "H1, H2, H3, H4, H6, H7, H8, H9, H10, H11 and H12": "1 C at 1.08 to 1.09 Å", "H5": "1 O at 0.98 Å, facing 1 O at 1.68 Å (O–H···O 175°)", "S": "2 C at 1.71 and 1.74 Å (87° apart)", "Cl": "4 O (2 at 1.44, 1 at 1.45 and 1 at 1.47 Å)"}, "lowest_mixture_of_other_formulas": [{"formula": "NH4HCO3", "space_group": "Pccn", "share_of_atoms": 0.411, "formation_energy_eV_per_atom": -0.965, "structure_is_from": "the Materials Project"}, {"formula": "C", "share_of_atoms": 0.301}, {"formula": "NH4Cl", "space_group": "P-43m", "share_of_atoms": 0.164, "formation_energy_eV_per_atom": -0.706, "structure_is_from": "the Materials Project"}, {"formula": "C3H3O3N3", "space_group": "C2/c", "share_of_atoms": 0.055, "formation_energy_eV_per_atom": -0.711, "structure_is_from": "the Materials Project"}, {"formula": "CoS2", "space_group": "Pa-3", "share_of_atoms": 0.041, "formation_energy_eV_per_atom": -0.504, "structure_is_from": "the Materials Project"}, {"formula": "N2", "space_group": "P4_2/mnm", "share_of_atoms": 0.027, "formation_energy_eV_per_atom": -0.047, "structure_is_from": "the Materials Project"}], "energy_above_that_mixture_meV_per_atom": 493}, "structure": {"cell": {"a": 8.825, "b": 9.45, "c": 9.322, "alpha": 87.61, "beta": 89.32, "gamma": 74.19}, "sites": [["Co", "1a", 0, 0, 0], ["C", "2i", 0.0307, 0.7509, 0.5329], ["C", "2i", 0.0289, 0.4607, 0.2883], ["C", "2i", 0.068, 0.5684, 0.189], ["C", "2i", 0.1114, 0.2306, 0.3939], ["C", "2i", 0.1169, 0.5095, 0.6432], ["C", "2i", 0.1467, 0.6186, 0.552], ["C", "2i", 0.1743, 0.6934, 0.005], ["C", "2i", 0.2369, 0.9623, 0.7448], ["C", "2i", 0.2476, 0.7543, 0.8868], ["C", "2i", 0.2998, 0.0951, 0.0652], ["C", "2i", 0.3642, 0.8867, 0.6636], ["C", "2i", 0.3765, 0.6721, 0.8124], ["C", "2i", 0.4356, 0.7395, 0.6981], ["O", "2i", 0.1763, 0.0403, 0.1273], ["O", "2i", 0.3021, 0.8251, 0.3193], ["O", "2i", 0.4288, 0.1894, 0.6415], ["O", "2i", 0.4851, 0.5943, 0.3654], ["O", "2i", 0.4937, 0.7245, 0.1434], ["N", "2i", 0.0071, 0.2918, 0.8228], ["N", "2i", 0.0544, 0.7792, 0.0732], ["N", "2i", 0.1416, 0.3335, 0.3052], ["N", "2i", 0.1783, 0.8979, 0.8542], ["H", "2i", 0.0506, 0.8379, 0.462], ["H", "2i", 0.2028, 0.4041, 0.6611], ["H", "2i", 0.2047, 0.1287, 0.4067], ["H", "2i", 0.181, 0.0786, 0.7239], ["H", "2i", 0.2252, 0.9573, 0.1939], ["H", "2i", 0.2589, 0.6005, 0.4971], ["H", "2i", 0.2464, 0.1882, -0.0071], ["H", "2i", 0.3805, 0.01, 1.0047], ["H", "2i", 0.363, 0.1318, 0.1496], ["H", "2i", 0.4069, 0.9433, 0.5757], ["H", "2i", 0.4274, 0.5569, 0.8415], ["H", "2i", 0.465, 0.3223, 0.363], ["S", "2i", 0.2233, 0.5144, 0.0694], ["Cl", "2i", 0.4653, 0.7376, 0.2962]], "relaxed_in": "r²SCAN+rVV10", "before_relaxation": {"source": "a measured one from the Crystallography Open Database", "space_group": "P-1", "cell": {"a": 8.826, "b": 9.533, "c": 9.61, "alpha": 87.17, "beta": 88.59, "gamma": 74.33}, "sites": [["Co", "1a", 0, 0, 0], ["C", "2i", 0.0284, 0.7456, 0.5361], ["C", "2i", 0.0311, 0.4631, 0.2862], ["C", "2i", 0.07, 0.5697, 0.1876], ["C", "2i", 0.1139, 0.2359, 0.3912], ["C", "2i", 0.1141, 0.5077, 0.6451], ["C", "2i", 0.1429, 0.6145, 0.5553], ["C", "2i", 0.1725, 0.694, 0.0048], ["C", "2i", 0.2416, 0.9597, 0.7485], ["C", "2i", 0.2469, 0.7538, 0.8866], ["C", "2i", 0.2964, 0.0993, 0.0658], ["C", "2i", 0.3668, 0.8823, 0.6689], ["C", "2i", 0.3726, 0.6715, 0.8129], ["C", "2i", 0.4334, 0.738, 0.7008], ["O", "2i", 0.1739, 0.0395, 0.122], ["O", "2i", 0.3012, 0.8335, 0.3188], ["O", "2i", 0.4311, 0.1921, 0.6444], ["O", "2i", 0.4737, 0.6033, 0.3611], ["O", "2i", 0.4904, 0.7297, 0.148], ["N", "2i", 0.0047, 0.2924, 0.8215], ["N", "2i", 0.0548, 0.7797, 0.0728], ["N", "2i", 0.1442, 0.337, 0.3028], ["N", "2i", 0.1796, 0.8978, 0.8561], ["H", "2i", 0.0463, 0.821, 0.4749], ["H", "2i", 0.1907, 0.417, 0.6598], ["H", "2i", 0.1931, 0.1467, 0.4056], ["H", "2i", 0.1979, 0.0605, 0.726], ["H", "2i", 0.221, 0.968, 0.183], ["H", "2i", 0.2407, 0.5987, 0.5067], ["H", "2i", 0.2496, 0.1957, 0.0217], ["H", "2i", 0.3576, 0.0346, 0.9964], ["H", "2i", 0.3656, 0.1084, 0.1411], ["H", "2i", 0.406, 0.9296, 0.5924], ["H", "2i", 0.4169, 0.5714, 0.838], ["H", "2i", 0.4804, 0.316, 0.3525], ["S", "2i", 0.221, 0.5166, 0.0665], ["Cl", "2i", 0.4603, 0.7427, 0.2954]]}}, "measured": ["Measured at 100 K: a = 8.826 Å, b = 9.533 Å, c = 9.610 Å, α = 87.17°, β = 88.59° and γ = 74.33° (Klingele et al., Dalton transactions, 2012; COD 7017756). The relaxed volume is 3.9% smaller. In the measured cell, the relaxed fractional coordinates put every atom but H within 0.12 Å of its measured place, and every H within 0.30 Å. A measured place of H is often rough, above all where it was found with X-rays, which hardly see H and put it too near the atom that it is bonded to."], "notes_on_the_results": {"notes": ["DFT reaches this structure both by itself and after a learned potential has taken the relaxation's first steps. No distortion of lower symmetry was looked for, except any that an order of spins or orbitals brings, so the crystal may be unstable against one.", "The strongest bonds, judged by their lengths, form separate CoC₂₆O₂N₈H₂₄S₂ and ClO₄ groups, and the shortest contact between those is O–H at 1.68 Å. Between atoms other than H it is O–O at 2.66 Å.", "The formation energy is relative to ferromagnetic fcc Co (lower in r²SCAN+rVV10 than its usual form), graphite, O₂ molecules, N₂ molecules, H₂ molecules, orthorhombic S₈ and Cl₂ molecules.", "The magnetic order is undecided, since the lowest states are too close to rank with confidence. The spins lie 8.8 Å or more apart and hardly couple, so they would be paramagnetic at all but the lowest temperatures.", "With one of its ions in another spin state, the crystal lies lower than in the state to which the values belong.", "The band gap is direct, at the zone-boundary point k = (0, 0.5, 0). Both edges of the gap belong to the minority spin. The valence bands are as high at the zone-boundary point k = (0.5, 0, 0), to within 0.01 eV. The conduction bands are as low at the zone-boundary point k = (0, 0.5, 0.5), to within 0.01 eV. Here k is in the reciprocal axes of the conventional cell."]}, "run_times": {"relaxation_and_ground_state": ["The learned potential PET-OMat, first guess at the structure, which DFT may not use (73 atoms): 47 s on 4 vCPUs (AMD EPYC).", "r²SCAN+rVV10 single point, 19 runs: from 11 s (73 atoms, 12 k-points, spin-polarised, light settings) to 5.1 min (73 atoms, 64 k-points, spin-polarised) on 16 vCPUs, summing to 19 min.", "r²SCAN+rVV10 relaxation, 8 runs (spin-polarised): from 44 s (73 atoms, 18 k-points, 2 steps) to 5.8 min (73 atoms, 18 k-points, 15 steps) on 16 vCPUs (Intel Xeon), summing to 24 min.", "r²SCAN+rVV10 single point with band energies, 2 runs (73 atoms, 64 k-points, spin-polarised): 1.8 min (bands at 69 k-points) and 3.7 min (bands at 44 k-points) on 16 vCPUs (Intel Xeon).", "Together these used 13 vCPU-hours."]}}